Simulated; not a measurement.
{"formula": "InN", "space_group": "P6_3mc", "property": "a dopant's or impurity's charge states, levels and formation energy", "of": {"defect": "Ga on In's site"}, "series": ["Guests on In's site in InN (P6_3mc)", "Ga on In's site in different crystals"], "results": {"r²SCAN": {"method": {"name": "r²SCAN supercell at one k-point, searched from several starting structures in PBEsol, corrected for its size, and set against HSE06's band edges, with the energies of the states that are stable or nearly so from a larger supercell of 140 atoms at four k-points", "program": "VASP 6.6.1 for the supercells and the alignment of the band edges, and our DFT code for the host's permittivities, gap in HSE06 and competing phases, with our own scripts for the search, the relaxations and the size correction", "known_error": "As it's run here, against 16 measured levels of s and p elements on a site (12 in Si or Ge), this method was 0.09 eV off on average, or 7% of the gap (34% at worst), where guessing mid-gap is 31% off. That passed our mark. It gave no value for 2 more. For impurities of all sorts it missed our pass mark in Ge, since it lacked over a fifth of the levels and it often mistook the change from one guest to another: 29 levels were 24% of the gap off on average, and mostly too high. The tests of the method as it's run here weren't blind: the calculation, and our rules for which values count, were refined after results on those cases had been seen, though nothing was fitted to them. Formation energies were checked only for 8 interstitial 3d metals in Si, and were 0.43 eV (16%) from measured ones on average, and mostly too low.", "formation_energies": "They are VASP's, all raised by 0.03 eV, which is our DFT code's difference from it on single points at a charge of 0, each with its own elements. That is because VASP's PAW files here are lighter."}, "values": {"host_band_gap_in_HSE06_eV": 0.68, "stable_charges": [0], "transition_levels": [], "formation_energy_with_fermi_level_at_valence_band_top_eV": {"0": 0.32}, "formation_energy_with_fermi_level_in_mid_gap_eV": 0.32, "growth_for_these_energies": {"chemical_potentials_from_elements_at_0_K_eV": {"Ga": -1.1, "In": 0.0}, "in_equilibrium_with": ["elemental In", "solid GaN from the Materials Project"]}}, "bader_charges": {"method": "Bader's partition of r²SCAN's density in our DFT code, on VASP's structures and spins, in units of e. They are usually much smaller than formal charges.", "by_the_cell's_charge": {"0": {"guest": 1.65, "atom_that_it_replaces": 1.55, "nearest_neighbours": [{"element": "N", "count": 4, "mean_charge": -1.56, "in_the_perfect_crystal": -1.55}]}}}, "second_code": {"method": "Our DFT code repeated the stable states in r²SCAN as single points on VASP's structures and spins, with its own PAW files and its own energies of the elements. It then searched each for a lower electronic state, with the spin free and the atoms held. The structures, the band edges, any change in a larger supercell and any hydrogen-like estimate are taken from the first calculation, so those aren't checked.", "formation_energy_from_the_elements_in_mid_gap": {"VASP_eV": -0.82, "dft_eV": -0.79, "difference_as_percent": 3.9}, "search_by_charge": {"0": "It found no state more than 0.05 eV lower."}}}, "HSE06": {"method": {"name": "HSE06 supercell at one k-point, with the atoms relaxed from where r²SCAN left them after a search in PBEsol, and corrected for its size, with r²SCAN's changes of energy in a larger supercell of 140 atoms at four k-points", "program": "Our DFT code, after the semilocal runs in VASP 6.6.1, with our own scripts for the search, the relaxations and the size correction", "known_error": "As it's run here, against 18 measured levels of s and p elements on a site (13 in Si or Ge), this method was 0.08 eV off on average, or 9% of the gap (36% at worst), and mostly too high, where guessing mid-gap is 32% off. That passed our mark. For impurities of all sorts it missed our pass mark in Ge, since it lacked over a fifth of the levels and it often mistook the change from one guest to another: 30 levels were 24% of the gap off on average, and mostly too high. The tests of the method as it's run here weren't blind: the calculation, and our rules for which values count, were refined after results on those cases had been seen, though nothing was fitted to them."}, "values": {"host_band_gap_eV": 0.68, "stable_charges": [0], "transition_levels": []}}, "DD-RSH-CAM": {"method": {"name": "DD-RSH-CAM supercell at one k-point, with the atoms relaxed from where r²SCAN left them after a search in PBEsol, and corrected for its size, with r²SCAN's changes of energy in a larger supercell of 140 atoms at four k-points", "program": "Our DFT code, after the semilocal runs in VASP 6.6.1, with our own scripts for the search, the relaxations and the size correction", "known_error": "As it's run here, against 16 measured levels of s and p elements on a site (13 in Si or Ge), this method was 0.10 eV off on average, or 10% of the gap (42% at worst), and mostly too high, where guessing mid-gap is 31% off. That passed our mark. It gave no value for 2 more. For impurities of all sorts it missed our pass mark in Ge, since it lacked over a fifth of the levels and it often mistook the change from one guest to another: 30 levels were 23% of the gap off on average, and mostly too high. The tests of the method as it's run here weren't blind: the calculation, and our rules for which values count, were refined after results on those cases had been seen, though nothing was fitted to them."}, "values": {"host_band_gap_eV": 0.68, "stable_charges": [0], "transition_levels": []}}}, "agreement": "The functionals r²SCAN, HSE06 and DD-RSH-CAM agree that this defect stays neutral, with no donor or acceptor level. These results aren't independent: the hybrids start from r²SCAN's structures and spins, or from each other's, and try no other charge, and r²SCAN takes HSE06's band edges.", "formation_energy_from_the_elements_in_mid_gap": {"about": "The guest comes from its element at 0 K, and any atom that it replaces returns to its own, so no compound limits their chemical potentials. The Fermi level is in the middle of HSE06's gap, and each method has its own lowest charge there. The elements have r²SCAN's structures and magnetic orders in each method, but for weak moments and moves worth under 0.05 eV, and any change that r²SCAN found in a larger supercell is added in each. Unless it's noted otherwise, the r²SCAN and rev-vdW-DF2 values are VASP's, shifted by our DFT code's difference from it on single points in r²SCAN. The HSE06 value comes from the same code and supercells as its levels, with no dispersion forces. The rev-vdW-DF2 value comes from single points in VASP on r²SCAN's structures and spins, at each charge within 0.5 eV of the lowest in r²SCAN. HSE06's and rev-vdW-DF2's formation energies haven't been checked against measurements.", "r²SCAN": {"program": "VASP, shifted towards our DFT code", "charge": 0, "energy_eV": -0.79}, "HSE06": {"program": "our DFT code", "charge": 0, "energy_eV": -0.88, "by_charge_with_fermi_level_at_valence_band_top_eV": {"0": -0.88}}, "rev-vdW-DF2": {"program": "VASP, shifted towards our DFT code", "charge": 0, "energy_eV": -0.99}, "agreement": {"on_the_sign": "they agree", "spread_eV": 0.2, "spread_as_percent_of_the_mean_size": 23}}, "explaining_quantities": {"about": "These are for the first supercell, and the charges that came out stable, except those whose energy is only an estimate. Each functional relaxes from the last one's structure, and stops once it's predicted to gain under 8 meV more (16 in r²SCAN, after its first step), so distances may be a few hundredths of an Å off its own minimum, or still the last one's. One k-point can split bonds that should be equal, by as much as 6% for a soft centre in a narrow gap, and so a splitting of that size doesn't show a real distortion. A guest's move off its site may be false too. Orbitals are Kohn–Sham ones at the supercell's one k-point, which misses the band edges, and count from that functional's own valence-band top with no correction for the cell's charge, so they aren't transition levels. The nearest atoms needn't all be bonded.", "host_band_edges_on_r²SCAN's_structure_with_the_mean_potentials_aligned": {"r²SCAN": {"valence_band_top_eV": 0.0, "conduction_band_bottom_eV": 0.08}, "HSE06": {"valence_band_top_eV": -0.49, "conduction_band_bottom_eV": 0.19}}, "host_static_permittivity_in_HSE06_principal_values": [12.0, 12.0, 13.5], "r²SCAN": {"moments_and_shares": "within VASP's atomic spheres", "nearest_atoms_of_the_replaced_atom_Å": {"N": [2.16, 2.16, 2.16, 2.17]}, "by_charge": {"0": {"no_atom_moved_in_this_functional": true, "nearest_atoms_Å": {"N": [1.98, 1.99, 1.99, 1.99]}, "guest_off_its_site_Å": 0.01, "largest_move_of_a_host_atom_Å": 0.18, "the_cell's_moment_μB": 0, "highest_filled_orbital": {"eV": -0.12, "percent_on_the_guest": 0}, "lowest_empty_orbital": {"eV": 1.37, "percent_on_the_guest": 1}}}}, "HSE06": {"moments_and_shares": "Hirshfeld's and Voronoi's, in our DFT code", "nearest_atoms_of_the_replaced_atom_Å": {"N": [2.16, 2.16, 2.16, 2.17]}, "by_charge": {"0": {"nearest_atoms_Å": {"N": [1.99, 2.0, 2.0, 2.0]}, "guest_off_its_site_Å": 0.01, "largest_move_of_a_host_atom_Å": 0.16, "the_cell's_moment_μB": 0, "highest_filled_orbital": {"eV": -0.17, "percent_on_the_guest": 0}, "lowest_empty_orbital": {"eV": 1.98, "percent_on_the_guest": 1}}}}, "DD-RSH-CAM": {"moments_and_shares": "Hirshfeld's and Voronoi's, in our DFT code", "nearest_atoms_of_the_replaced_atom_Å": {"N": [2.16, 2.16, 2.16, 2.17]}, "by_charge": {"0": {"nearest_atoms_Å": {"N": [1.99, 2.0, 2.0, 2.0]}, "guest_off_its_site_Å": 0.01, "largest_move_of_a_host_atom_Å": 0.16, "the_cell's_moment_μB": 0, "highest_filled_orbital": {"eV": -0.19, "percent_on_the_guest": 0}, "lowest_empty_orbital": {"eV": 2.16, "percent_on_the_guest": 1}}}}}, "structure": {"host": {"relaxed_in": "r²SCAN", "relaxed_by": "our DFT code", "cell": {"a": 3.547, "c": 5.722}, "sites": [["In", "2b", "1/3", "2/3", 0], ["N", "2b", "1/3", "2/3", 0.3794]], "starting_structure": "a measured one from the Crystallography Open Database"}, "defect_in_r²SCAN": {"supercell_vectors_Å": [[10.642, 0.0, 0.0], [5.321, 9.217, 0.0], [0.0, 0.0, 11.444]], "the_16_nearest_atoms_from_the_guest_by_charge_Å": {"0": [["N", 0.0, 0.0, 1.98], ["N", 0.01, 1.89, -0.64], ["N", 1.64, -0.94, -0.63], ["N", -1.64, -0.94, -0.63], ["In", 1.75, -1.01, 2.8], ["In", 0.0, 2.02, 2.8], ["In", -1.75, -1.01, 2.8], ["In", 1.75, -1.01, -2.82], ["In", 0.0, 2.02, -2.82], ["In", -1.75, -1.01, -2.82], ["In", -3.51, 0.01, -0.01], ["In", -1.75, -3.04, -0.01], ["In", -1.75, 3.04, -0.01], ["In", 1.76, -3.04, -0.01], ["In", 1.76, 3.04, -0.02], ["In", 3.52, 0.01, -0.01]]}}}, "notes": {"on all the methods": ["Charges from +2 to −2 were calculated, in a supercell of 72 atoms whose images lie 10.6 Å apart. There, at one mean-value k-point, away from Γ, VASP relaxed 24 defect structures with PBEsol, and then, with r²SCAN, the best at each charge that the defect held. A relaxation stops, often at its first step in the second functional, once it is predicted to gain under 4 meV more in the first or 8 meV in the second (16 after its first step), and that gain is counted. One that runs out of steps may have up to 50 meV left. The size correction (after Kumagai and Oba) uses a static permittivity of 12.0 to 13.5 by axis, from our DFT code's perturbation theory with HSE06. That permittivity may not be converged. Of the structures in PBEsol, 4 began from random distortions, at a charge of 0. Where PBEsol left other forms near the best there, the lowest few were relaxed in r²SCAN too. That stage found no clearly lower state that is counted.", "An electron that might trap itself beside it wasn't sought.", "Only the nearest neighbours are listed, so longer bonds may be left out.", "Every value leaves out spin–orbit coupling.", "The host was relaxed with its symmetry kept. On a coarser k-mesh that both codes took, VASP's gap with the supercell's PAW files differs from our DFT code's in HSE06 by −0.010 eV (−1.4%), and in DD-RSH-CAM by +0.002 eV (+0.3%).", "DD-RSH-CAM's share of exact exchange comes from the electronic permittivity in HSE06, since r²SCAN nearly closes the gap, and wasn't made self-consistent. Fitted to the screening in the random-phase approximation on r²SCAN's bands, its inverse range is 1.35 Å⁻¹.", "The search can still miss a lower structure. In 91 settled defects of a random sample, twelve further random starting structures at each charge that they held lowered the least energy at some Fermi level by over 0.1 eV in 11, in r²SCAN's first supercell. The median of those falls was 0.4 eV (17% of the gap), and the largest 1.9 eV. Counting unstable charges too, 27 of 424 states fell by over 0.1 eV. This record's values include no such further random structures.", "To scale any error here, 0.1 eV is 15% of this crystal's gap in HSE06. The tests and other runs of ours that the methods' notes cite mostly used earlier builds of the programs."], "on r²SCAN": ["Aligned by the mean electrostatic potential, HSE06's valence-band top lies 0.49 eV below r²SCAN's, and its conduction-band bottom 0.11 eV above r²SCAN's, whose gap is 0.08 eV with the supercell's settings. Unless it is said below, a deep level stays put while those edges move, so its depth changes by that edge's shift.", "With r²SCAN, VASP also relaxed the states that are stable or nearly so in a larger supercell, of 140 atoms whose images lie 13.6 Å apart, and corrected them likewise. That changed their energies by −0.04 eV at 0. In that cell they and the perfect crystal were last relaxed with four k-points in place of one, which by itself changed their energies by up to 0.01 eV. The results include those changes, while the structures are the first cell's. Any other charge takes the change of the nearest one that was repeated. Counting from the valence-band top, the first cell alone gave no level in the gap.", "The defect is neutral at every Fermi level, with no level in the gap.", "At a charge of 0, it has 4 N at 1.99 Å, where In had 4 N at 2.16 Å.", "By these energies the crystal can't form from N₂ at 1000 K and 1 bar (−1.03 eV for N), so the growth that needs the least of that gas is taken, whether or not it is the best.", "With the Fermi level at the valence-band top, the formation energy is 2.14 eV at a charge of +2. By these runs that charge is never stable, and in a larger cell the defect may not keep it.", "The chemical potentials rest on energies at 0 K in r²SCAN, by our DFT code, of the elements, the host and any competing phases, each relaxed within its symmetry and searched for lower magnetic states in small cells. Those phases were picked from lists of known and predicted crystals by earlier calculations and learned potentials' estimates, so one may have been missed. Unmeasured cells that seem to be only the host with a little of the guest weren't counted."], "on HSE06": ["Our DFT code then relaxed the perfect cell and three of the defect's structures in HSE06, on the same lattice. The perfect cell's atoms hardly moved. The valence-band top and the gap of 0.68 eV are HSE06's by our DFT code for the crystal's own cell, whose atoms were relaxed likewise, but on a k-mesh and with its symmetry kept. That hardly changed the gap.", "At each structure's end our DFT code searched for a lower electronic state, with the net spin free. The atoms were held in that search, so it can miss a state that is lower only once they have moved. For the states that count it found none more than 0.03 eV lower.", "With r²SCAN, VASP also relaxed the states that are stable or nearly so in a larger supercell, of 140 atoms whose images lie 13.6 Å apart, and corrected them likewise. That changed their energies by −0.04 eV at 0. In that cell they and the perfect crystal were last relaxed with four k-points in place of one, which by itself changed their energies by up to 0.01 eV. HSE06 wasn't run in that cell, and its energies at those charges are given the same changes. Any other charge takes the change of the nearest one that was repeated.", "The defect is neutral at every Fermi level, with no level found in the gap. No positive state was found to be stable in the gap. No negative state was found to be stable in the gap.", "Counting from the valence-band top, the study from r²SCAN's energies, in the same gap, has no level in the gap.", "At a charge of 0, it has 4 N at 2.00 Å, where In had 4 N at 2.16 Å.", "The defect's own relaxation in HSE06 gained 0.02 eV at +2, 0.03 eV at +1 and 0.01 eV at 0."], "on DD-RSH-CAM": ["Our DFT code then relaxed the perfect cell and three of the defect's structures in DD-RSH-CAM, on the same lattice. The perfect cell's atoms hardly moved. The valence-band top and the gap of 0.68 eV are DD-RSH-CAM's by our DFT code for the crystal's own cell, whose atoms were relaxed likewise, but on a k-mesh and with its symmetry kept. That hardly changed the gap. DD-RSH-CAM's share of exact exchange falls from 100% at short range to 14% at long range, which is the inverse of the crystal's electronic permittivity, and is half way between at 0.4 Å.", "At each structure's end our DFT code searched for a lower electronic state, with the net spin free. The atoms were held in that search, so it can miss a state that is lower only once they have moved. For the states that count it found none more than 0.03 eV lower.", "With r²SCAN, VASP also relaxed the states that are stable or nearly so in a larger supercell, of 140 atoms whose images lie 13.6 Å apart, and corrected them likewise. That changed their energies by −0.04 eV at 0. In that cell they and the perfect crystal were last relaxed with four k-points in place of one, which by itself changed their energies by up to 0.01 eV. DD-RSH-CAM wasn't run in that cell, and its energies at those charges are given the same changes. Any other charge takes the change of the nearest one that was repeated.", "The defect is neutral at every Fermi level, with no level found in the gap. No positive state was found to be stable in the gap. No negative state was found to be stable in the gap.", "Counting from the valence-band top, the study from r²SCAN's energies, in HSE06's gap of 0.7 eV, has no level in the gap.", "At a charge of 0, it has 4 N at 2.00 Å, where In had 4 N at 2.16 Å.", "The defect's own relaxation in DD-RSH-CAM gained 0.02 eV at +2, 0.03 eV at +1 and 0.01 eV at 0."]}, "run_times": ["HSE06 single point, with a search for lower states, in our DFT code (72 atoms): 301 s on 8 vCPUs (AMD EPYC).", "HSE06 relaxation, with a search for lower states, in our DFT code, 4 runs (72 atoms): 306 to 652 s each on 8 vCPUs (AMD EPYC, Intel Xeon).", "HSE06 band edges of the host in our DFT code (4 atoms): 7 s on 16 vCPUs (AMD EPYC).", "HSE06 relaxation of the host's own cell in our DFT code (4 atoms): 11 s on 8 vCPUs (AMD EPYC).", "DD-RSH-CAM single point, with a search for lower states, in our DFT code (72 atoms): 409 s on 8 vCPUs (AMD EPYC).", "DD-RSH-CAM relaxation, with a search for lower states, in our DFT code, 4 runs (72 atoms): 298 to 1,598 s each on 8 vCPUs (AMD EPYC, Intel Xeon).", "DD-RSH-CAM band edges of the host in our DFT code, 2 runs (4 atoms): 10 to 19 s each on 16 vCPUs (AMD EPYC, Intel Xeon).", "DD-RSH-CAM relaxation of the host's own cell in our DFT code (4 atoms): 12 s on 8 vCPUs (AMD EPYC).", "HSE06 single point of a reference in our DFT code, 2 runs (1 to 4 atoms): 24 to 38 s each on 8 vCPUs (AMD EPYC).", "r²SCAN single point, with a search for lower states, in our DFT code, 2 runs (72 atoms): 67 to 78 s each on 8 vCPUs (Intel Xeon).", "r²SCAN single point of a reference in our DFT code, 2 runs (1 to 4 atoms): 4 to 5 s each on 8 vCPUs (AMD EPYC)."]}